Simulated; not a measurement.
{"formula": "LaFeAsO", "space_group": "P4/nmm", "property": "surface energy and band edges", "of": {"face": "(1 1 3)", "termination": "half a plane of Fe2As2, with La at 0.81 Å, 2 O at 0.99 Å, La at 1.16 Å, Fe2As2 at 2.01 Å and La at 2.86 Å beneath it as cut"}, "method": {"name": "r²SCAN on a slab, with HSE06 for the band edges that are marked so", "program": "The DFT code, and the DFT code, with its own PAW data, for the crystal's HSE06 gap without symmetry, and for the change in its valence band's top from a run with symmetry", "known_error": "Magnets with a gap are untested, and on ten faces of other crystals ionisation energies were on average 0.8 eV too low in r²SCAN and 0.4 eV off in HSE06, and up to 1.7 and 1.1 too low."}, "notes": ["The slab was started in the crystal's magnetic order, and no other was tried at the face.", "The band edges are the crystal's own, and leave out the face's states in the gap.", "The moments are sizes, for each element's outermost atoms, however deep those lie. Each is within a sphere whose radius is about 0.4 of its atom's shortest bond, so a change in that bond at the face changes the value by that alone.", "The cut leaves half of one plane on each side, and a face that ends in a whole plane can have very different values.", "The cut breaks 11.2 La–As (3.38 to 3.44 Å), 5.6 Fe–As (2.45 Å) and 5.6 La–O (2.37 Å) bonds per nm², besides 2.8 Fe–Fe (2.84 Å) contacts, for the two new faces together.", "The slab's atoms weren't shaken in DFT, so any distortion that orders the orbitals at the face may have been missed. In our tests with a U on six faces whose ions have a choice of orbitals, shaking lowered two surface energies, by 12 and 23%.", "The slab is bare and stoichiometric. A learned potential (PET-OMat) chose its cut and starting positions, from which r²SCAN relaxed it, with its middle held. A reconstruction may have been missed.", "The remaining notes are on the crystal's structure and ground state.", "In square sheets of Fe in tetrahedra, r²SCAN gives moments that are too large, and often a gap. Real crystals with such sheets are mostly metals, with smaller moments or, as in FeSe and LiFeAs, no magnetic order.", "r²SCAN can choose the wrong magnetic order, or give one to a crystal that really has none."], "caution": "Some of these results are doubtful; see the notes after them.", "values": {"surface_energy_J_per_m2": null, "ionisation_energy_eV": 3.53, "electron_affinity_eV": 3.13, "ionisation_energy_hse06_eV": 4.04, "electron_affinity_hse06_eV": 2.73, "gap_at_face_eV": 0.26, "empty_surface_states_below_conduction_bottom_eV": 0.15, "tensile_surface_stress_averaged_over_directions_N_per_m": 0.4, "outer_atoms_move_out_from_slab_middle_A": {"As": {"least": -0.23, "greatest": 0.01}, "Fe": {"least": -0.42, "greatest": -0.26}}, "moment_within_spheres_of_topmost_atoms_μB": {"Fe": 2.94}, "their_moment_within_spheres_in_the_crystal_μB": {"Fe": 2.91}}, "structure": {"origin_choice": 2, "cell": {"a": 4.06, "c": 8.882}, "sites": [["La", "2c", 0.25, 0.25, 0.3616], ["Fe", "2a", 0.75, 0.25, 0], ["As", "2c", 0.25, 0.25, 0.8454], ["O", "2b", 0.75, 0.25, 0.5]], "relaxed_in": "r²SCAN", "starting_structure": "a measured one from the Crystallography Open Database", "slab": {"atoms": 160, "thickness_A": 20.5, "surface_cell": {"a": 5.8, "b": 24.61, "gamma": 90.0}}}, "ground_state": {"method": "r²SCAN", "program": "dft", "energy_above_hull_meV_per_atom": 0, "magnetic_order": "antiferromagnetic"}, "notes_on_the_results": {"notes": ["Relaxed in a learned potential, the crystal would itself distort in this face's cell. That may have lowered the surface energy by up to 0.86 J/m², so it isn't given as a value. The slab's free planes may have distorted too, so its other values are less sure.", "The band edges in HSE06 rest on its gap for the crystal, of 1.31 eV. For the crystal, HSE06 was run without symmetry, from five starts, in each of which it was first converged with the atoms moved at random by about 0.03 Å in each coordinate. Three of them reached the state that is given. That state lies 0.56 meV per atom below the one that HSE06 reaches from the usual start, with symmetry, on the same structure. Another start ended 0.46 meV per atom above the given state, with a gap on the k-mesh that is 0.09 eV narrower. Further starts, or a larger cell, might reach a lower state. The structure wasn't relaxed in HSE06's state, and any distortion would change the gap. If that state has less symmetry than the structure, an edge may lie at only some of the k-points that the structure makes equivalent.", "In HSE06 the crystal and the slab may have their open shells in different states, so its band edges are less sure.", "Another cut of this face gives 1.12 J/m², as the mean of its two sides.", "The remaining notes are on the crystal's structure and ground state.", "In its magnetic order, a distortion strains the crystal by up to 1.1%, which is averaged out in the structure that is given."]}, "run_times": {"this_property": ["The learned potential PET-OMat, first guess at the structure, which DFT may not use (16 atoms): 10 s on 4 vCPUs (AMD EPYC).", "The learned potential PET-OMat, screening and relaxations of candidate slabs, 3 runs (at most 96 atoms): from 93 s (1 face) to 4.4 min (13 faces) on 16 vCPUs (AMD EPYC), summing to 7.9 min.", "r²SCAN relaxation in a fixed cell, 4 runs (spin-polarised, cell with vacuum): from 2.6 min (96 atoms, 6 k-points, 6 steps) to 6.6 min (96 atoms, 4 k-points, 9 steps) on 16 vCPUs, summing to 19 min.", "r²SCAN relaxation in a fixed cell, 2 runs (160 atoms, 4 k-points, spin-polarised, cell with vacuum): 10 min (6 steps) and 12 min (7 steps) on 32 vCPUs (Intel Xeon).", "r²SCAN single point, 11 runs (spin-polarised): from 23 s (32 atoms, 81 k-points) to 12 min (96 atoms, 10 k-points, cell with vacuum) on 16 vCPUs, summing to 33 min.", "r²SCAN single point, 4 runs (160 atoms, spin-polarised, cell with vacuum): from 19 min (9 k-points) to 22 min (10 k-points) on 32 vCPUs, summing to 83 min.", "r²SCAN single point with band energies (96 atoms, 12 k-points, bands at 17 k-points, spin-polarised, cell with vacuum): 5.0 min on 16 vCPUs (AMD EPYC).", "r²SCAN single point with band energies, 2 runs (16 atoms, bands at 1 k-point, spin-polarised): 17 s (32 k-points) and 22 s (64 k-points) on 4 vCPUs (Intel Xeon).", "r²SCAN single point with band energies, 2 runs (160 atoms, spin-polarised, cell with vacuum): 24 min (10 k-points, bands at 13 k-points) and 24 min (9 k-points, bands at 14 k-points) on 32 vCPUs (Intel Xeon).", "HSE06 single point with band energies (16 atoms, 32 k-points, bands at 3 k-points, spin-polarised): 65 s on 16 vCPUs (Intel Xeon).", "HSE06 single point (64 atoms, 4 k-points, spin-polarised, cell with vacuum): 7.8 min on 16 vCPUs (AMD EPYC).", "HSE06 single point, 2 runs (96 atoms, spin-polarised, cell with vacuum): 19 min (4 k-points) and 25 min (3 k-points) on 32 vCPUs (Intel Xeon).", "HSE06 single point with band energies (16 atoms, 32 k-points, spin-polarised, from the usual start, bands at 3 k-points): 95 s on 16 vCPUs (Intel Xeon).", "HSE06 search for a lower state (16 atoms, 32 k-points, spin-polarised, without symmetry, with all 5 starts and their SCFs on moved atoms, bands at 7 k-points): 51 min on 16 vCPUs (Intel Xeon).", "Together these used 140 vCPU-hours.", "These runs were for 3 cuts of its faces together."]}}